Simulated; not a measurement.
{"title": "P₂(g) → P₂*, on InAs(110)", "sort": "adsorption of a growth species", "process": "epitaxy on InAs from the vapour, or its doping, pretreatment or contamination", "equation": "P₂(g) → P₂*", "surface": "InAs(110): unreconstructed, and the face of cleavage rather than the usual one of growth. It is clean. In the equation, * marks a group on the surface.", "molecules": ["diphosphorus"], "series": [{"series": "adsorption of a growth species, as the reaction changes (crystal: InAs; face: (110); cover: none)", "what_changes": "the reaction", "here": "P₂(g) → P₂*"}, {"series": "adsorption of a growth species, as the crystal changes (reaction: P₂(g) → P₂*; face: (110); cover: none)", "what_changes": "the crystal", "here": "InAs"}, {"series": "adsorption of a growth species, as the face changes (reaction: P₂(g) → P₂*; crystal: InAs; cover: none)", "what_changes": "the face", "here": "(110)"}], "method": {"slab": "The slab has 5 atomic layers, and was built at the bulk's r²SCAN+rVV10 lattice constants. Its lowest layer is held, as is the underside's ending of H. The top's reconstruction and cover were chosen, and weren't tested against others. For this record DFT relaxed all but the 24 held atoms of the slab's 72 (In₃₀As₃₀H₁₂), in a periodic cell of 12.90 by 12.17 Å at 90° (1.57 nm²) that is 25 Å high.", "dft": "Plane-wave PAW DFT in our DFT code, with a cutoff of 510 eV (around which the plane waves fade out), a 2×2 mesh of k-points shifted from Γ by 0.5 and 0.5 of a step, Gaussian smearing of 0.02 eV and a dipole correction. Each gas is one molecule in a box, at the same cutoff. Structures were converged on r²SCAN+rVV10's own forces, to 0.03 eV/Å unless a doubt says otherwise, by our optimiser, in which a learned potential only chooses the next point. Each energy is then a single point with a search for lower electronic states, magnetic ones included. The values in HSE06-D3(BJ), rev-vdW-DF2, RPBE and ωB97M-V are such single points on r²SCAN+rVV10's structures, and not those methods' own minima or saddles. RPBE has no dispersion term, so can put a state that dispersion binds, as it does a large adsorbed molecule, far too high.", "search": "Where a state's sites or forms were searched, that was done with the potential PET-MAD (PET-MAD-S 1.6, learned from r²SCAN without spin), with D3(BJ) added. DFT relaxed the lowest few, and its lowest is given, passing over any that were seen to have split or swapped atoms. A lower form may exist."}, "known_errors": ["This sort of step hasn't been checked against measurements. Where 17 of our saddles' energies from the gas were set against experiments, mostly for small molecules on silicon and metals, r²SCAN+rVV10 was off by 0.38 eV on average (70% of their mean size), and too low in 16. On the same structures the error was 0.30 eV (55%) in rev-vdW-DF2, 0.28 eV (51%) in RPBE.", "On our structures, mostly of non-metals, VASP's single points repeated 133 of r²SCAN+rVV10's barriers to 0.008 eV on average (1% of their mean size), and 159 reaction energies to 0.012 eV (1%). A finer k-mesh moved such values by under 0.01 eV on average (under 1%), and by 0.17 eV at most.", "Energies are electronic ones, extrapolated to no smearing, with no zero-point, thermal or entropy terms and no spin–orbit coupling. They hold for this slab and coverage, and the slab's size wasn't varied for this case."], "values": [{"quantity": "adsorption energy", "definition": "The energy with the molecule in the lowest place that was found, less that of the surface and the molecule apart, so it's negative where it binds. No path from the gas was calculated.", "eV": {"r²SCAN+rVV10": -0.92, "HSE06-D3(BJ)": -1.13, "rev-vdW-DF2": -0.81, "RPBE": -0.29, "ωB97M-V": -0.48}, "agreement": "The slab's 4 methods with dispersion agree on the sign, and span 0.65 eV, or 71% of r²SCAN+rVV10's value. RPBE, without dispersion, has the same sign as r²SCAN+rVV10."}], "states": {"about": "All of these are r²SCAN+rVV10's, unless a key names another method. An atom's number is its place in the cell, and a bonded neighbour is any atom within about 1.3 times the sum of the covalent radii, which at a saddle can be a mere contact. Bader's charges are left out where their basins were doubtful, and on a slab with covalent bonds between like atoms, where their signs can mislead. Löwdin's are on another scale, and are too positive by the electrons that their orbitals miss, as their mean shows. A slab's gap and edges are those of the whole thin slab at its k-points, surface states and underside included, so they aren't the material's own. Those points omit Γ, so they can overstate even the slab's gap, and serve only to compare states. Where a molecule has no bound empty level, its LUMO is a state of its box. The dipole is the whole cell's, and is positive where its positive end is on top.", "each": [{"state": "the surface", "formula": "In₃₀As₃₀H₁₂", "forms_relaxed_by_dft": 1, "loewdin_charges_e": {"mean of all atoms": 0.02}, "gap_eV": {"r²SCAN+rVV10": 1.79, "HSE06-D3(BJ)": 2.13}, "band_edges_from_the_vacuum_eV": {"r²SCAN+rVV10": {"highest_filled": -5.36, "lowest_empty": -3.57}, "HSE06-D3(BJ)": {"highest_filled": -5.51, "lowest_empty": -3.38}}, "dipole_e_Å": 0.12}, {"state": "P₂ in the gas", "formula": "P₂", "bonded_neighbours_Å": {"P1": "P2 1.89", "P2": "P1 1.89"}, "loewdin_charges_e": {"P1": 0.09, "P2": 0.09, "mean of all atoms": 0.09}, "homo_lumo_gap_eV": {"r²SCAN+rVV10": 4.07, "HSE06-D3(BJ)": 4.73}}, {"state": "P₂ on the surface", "formula": "In₃₀As₃₀P₂H₁₂", "forms_relaxed_by_dft": 8, "bonded_neighbours_Å": {"P73": "P74 1.99, As11 2.45", "P74": "P73 1.99, In8 2.64"}, "bader_charges_e": {"P73": -0.04, "P74": -0.26}, "loewdin_charges_e": {"P73": 0.07, "P74": -0.05, "mean of all atoms": 0.02}, "gap_eV": {"r²SCAN+rVV10": 1.49, "HSE06-D3(BJ)": 1.92}, "band_edges_from_the_vacuum_eV": {"r²SCAN+rVV10": {"highest_filled": -5.48, "lowest_empty": -3.99}, "HSE06-D3(BJ)": {"highest_filled": -5.67, "lowest_empty": -3.75}}, "dipole_e_Å": -0.1, "positions_Å": "In8 4.39 5.90 15.91; As11 6.39 10.46 15.97; P73 6.35 9.00 17.94; P74 5.24 7.35 17.94"}]}, "run_times": ["relaxations with the learned potential PET-MAD and D3(BJ) (74 atoms): 139 s on 8 vCPUs (AMD EPYC).", "r²SCAN+rVV10 relaxation in our DFT code, with the learned potential PET-MAD choosing the steps, 9 runs (72 to 74 atoms): 71 to 866 s each on 16 vCPUs (AMD EPYC, Intel Xeon).", "r²SCAN+rVV10 single point in our DFT code, with a search for lower electronic states, 9 runs (72 to 74 atoms): 181 to 560 s each on 16 vCPUs (AMD EPYC, AMD EPYC 9755, Intel Xeon, Intel Xeon 6975P-C).", "rev-vdW-DF2 single point in our DFT code, with a search for lower electronic states, 2 runs (72 to 74 atoms): 137 to 142 s each on 16 vCPUs (AMD EPYC 9755, Intel Xeon Platinum 8488C).", "RPBE single point in our DFT code, with a search for lower electronic states, 2 runs (72 to 74 atoms): 105 to 115 s each on 16 vCPUs (AMD EPYC 9755, Intel Xeon).", "HSE06-D3(BJ) single point in our DFT code, with a search for lower electronic states (72 atoms): 1,589 s on 16 vCPUs (Intel Xeon Platinum 8488C).", "ωB97M-V single point in our DFT code, with a search for lower electronic states (72 atoms): 4,338 s on 16 vCPUs (Intel Xeon 6975P-C).", "r²SCAN+rVV10 relaxation of a molecule in our DFT code, with the learned potential PET-MAD choosing the steps (2 atoms): 28 s on 8 vCPUs (AMD EPYC).", "r²SCAN+rVV10 single point of a molecule in our DFT code, with a search for lower electronic states (2 atoms): 30 s on 8 vCPUs (AMD EPYC).", "rev-vdW-DF2 single point of a molecule in our DFT code, with a search for lower electronic states (2 atoms): 19 s on 8 vCPUs (AMD EPYC).", "RPBE single point of a molecule in our DFT code, with a search for lower electronic states (2 atoms): 9 s on 8 vCPUs (AMD EPYC).", "HSE06-D3(BJ) single point of a molecule in our DFT code, with a search for lower electronic states (2 atoms): 15 s on 8 vCPUs (AMD EPYC).", "ωB97M-V single point of a molecule in our DFT code, with a search for lower electronic states (2 atoms): 36 s on 8 vCPUs (AMD EPYC).", "HSE06-D3(BJ) single point in our DFT code, with a search for lower electronic states (74 atoms): 25 s on one H100.", "ωB97M-V single point in our DFT code, with a search for lower electronic states (74 atoms): 76 s on one H100."]}